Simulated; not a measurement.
{"material": "amorphous SiO₂/largely crystalline HfO₂ with an oxide layer of 50% Lu and 50% Sc", "family": "dipole layers between amorphous silica and largely crystalline hafnia", "design": {"dopant": "Sc", "codopant": "Lu", "share": 50}, "added_cations_1e14_per_cm2": {"Lu": 3.63, "Sc": 3.63}, "method": "Learned potentials made this structure. NEP89 quenched the two films, and PET-MAD relaxed them, and then, with every mass set to 25 u, melted the middle of the stack at 5000 K, held it at 3200 K for 4.5 ps, cooled it to 1400 K in 9 ps and then to 100 K, and relaxed it. r²SCAN at 500 eV (PAW, Γ point, dipole correction) then relaxed it for up to 12 steps, towards 0.12 eV/Å. Atoms tagged 0 stayed where the potentials put them, and those tagged 2 moved as one body. The undoped stacks' and crystalline oxides' values were calculated beforehand in the DFT code, with the same PAW files. A threshold shift is the vacuum step of a blank, which is the same stack with a layer of HfO₂, less this stack's.", "check_against_measurements": "This method missed its check: for six elements, differences between mean shifts were 0.32 V off, where 0.25 was allowed and predicting no change gives 0.44. That supports a large change's direction, and not its size. The other quantities are unchecked. No measured shift was compared for Lu. Measured with Sc alone, in other stacks: −0.05 V for a whole film of its oxide, with fixed charge taken out (Adachi et al., ECS Transactions 11(4), 157, 2007).", "limits": "There is no silicon channel, gate metal or fixed charge, and the layer was put at the interface by hand. The potentials have no explicit long-range electrostatics. PET-MAD's energies favour large dipoles more than r²SCAN's do, so it probably exaggerates differences between layers. The slab's free faces can set its gap. The melt's height is fixed by an assumed volume for each oxide, which the added thickness mostly repeats.", "note": "This is one small glass. Its step scatters from glass to glass by 0.6 to 1.2 V, depending on the layer, so only the mean of many is a prediction. A state's shares are as the DFT code divides it among the atoms, and another division would give other shares.", "zero_of_the_shifts": "The blank only adds HfO₂ to HfO₂, which should shift nothing, yet its vacuum step lies 0.26 ± 0.05 V from that of the stack with no layer, for an unknown cause. So the zero of these shifts is unsure by about that much, and those from the blank were mostly more negative than the measured ones. This layer's mean shift is negative from the blank and positive from the stack with no layer, so the calculation doesn't show which way it moves a threshold.", "threshold_shift_of_all_cells_V": {"mean": -0.151, "standard_error": 0.079, "cells": 128, "mean_from_the_stack_with_no_layer": 0.113}, "r2SCAN": {"vacuum_step_hafnia_less_silica_eV": -0.022, "slab_gap_eV": 4.019, "highest_filled_state_shares": {"Si": 0.01, "O": 0.94, "Hf": 0.02, "Sc": 0.03, "Lu": 0.0}, "lowest_empty_state_shares": {"Si": 0.01, "O": 0.36, "Hf": 0.23, "Sc": 0.38, "Lu": 0.01}, "threshold_shift_V": -0.374, "largest_force_left_eV_per_angstrom": 0.117, "dopants": {"Lu": {"effective_coordination_number": 5.23, "oxygen_bond_angstrom": 2.221, "share_of_its_oxygens_on_Si": 0.56, "share_of_its_oxygens_on_Hf": 0.56}, "Sc": {"effective_coordination_number": 4.45, "oxygen_bond_angstrom": 2.075, "share_of_its_oxygens_on_Si": 0.29, "share_of_its_oxygens_on_Hf": 0.64}}, "Si_O_Si_bridges": 40, "oxygens_on_one_Si": 16, "O_O_bonds": 0}, "structure_from_the_learned_potentials": {"cell_angstrom": [10.5, 10.5, 30.0], "elements": "Si O O Si Si Si Si O O Si Si O Si O O O O O O Si O O Si O O O O Si O Si O Si O O O O O O Si O O O Si O Si O Si Si O Si O Si Si O O Si O O O O O O O Si O Si O O O O O O O O O O Hf O O O O O O Hf Hf O Hf Hf Hf Hf O Hf O O Hf Hf Hf O O O O O O Hf Hf O O O O O O O Hf O O Hf O O O O O Hf O Hf O O O O O O O Hf O Hf O Hf Hf O O O Hf O Hf Hf O O O O O O Sc Lu O Lu O O O Sc Lu Lu O Sc Sc O", "tags": "11100111110010101000110110011010100010101011100001110010100110110111010111121121121111111211121121112122112111212211122121112212122112112111221111111111111111111111", "positions_angstrom": [[2.441, 10.016, 12.895], [4.597, 4.562, 10.848], [3.821, 5.998, 12.926], [3.596, 3.694, 6.708], [5.059, 10.08, 8.528], [8.128, 3.22, 16.497], [6.121, 6.771, 17.382], [1.42, 9.709, 11.643], [3.352, 7.808, 11.353], [2.532, 6.564, 12.006], [6.963, 6.134, 8.295], [6.933, 4.547, 8.586], [0.099, 0.143, 11.281], [4.485, 0.013, 5.318], [4.58, 2.117, 13.117], [4.47, 0.942, 7.832], [3.028, 2.828, 15.215], [0.477, 1.61, 7.975], [4.698, 9.013, 7.38], [1.615, 8.083, 7.167], [6.34, 9.845, 18.743], [10.291, 5.915, 9.417], [4.222, 6.594, 6.661], [0.446, 1.74, 11.272], [7.806, 3.705, 11.012], [10.227, 4.294, 7.317], [6.672, 10.283, 8.694], [4.434, 8.966, 11.202], [2.12, 3.476, 12.548], [5.058, 1.201, 6.314], [9.596, 10.293, 12.491], [3.952, 9.093, 5.916], [10.033, 10.367, 9.804], [4.401, 7.62, 5.38], [2.312, 8.982, 5.958], [0.42, 6.954, 7.094], [5.981, 8.644, 11.536], [8.428, 6.353, 7.593], [4.382, 3.275, 9.805], [5.656, 6.439, 7.403], [0.876, 4.41, 16.19], [4.059, 3.789, 8.256], [3.182, 2.237, 12.334], [3.418, 2.264, 10.697], [7.24, 3.26, 9.582], [4.502, 2.638, 5.864], [7.608, 0.792, 7.796], [0.862, 3.185, 7.792], [8.03, 2.126, 8.667], [7.018, 7.395, 11.172], [4.049, 10.063, 12.334], [0.805, 4.937, 10.187], [9.959, 5.845, 7.833], [2.048, 3.235, 6.692], [2.245, 1.104, 13.092], [10.395, 0.1, 8.229], [6.861, 7.089, 9.603], [1.39, 3.783, 9.219], [3.802, 5.15, 6.06], [4.244, 9.694, 9.818], [5.746, 1.316, 15.469], [8.996, 0.065, 7.366], [10.482, 4.319, 11.428], [5.117, 5.166, 12.253], [0.916, 9.347, 7.968], [0.567, 3.041, 12.225], [5.795, 2.512, 9.784], [6.384, 6.151, 12.024], [6.688, 1.162, 6.479], [2.087, 5.747, 10.715], [2.917, 7.122, 7.576], [8.462, 7.698, 11.71], [8.896, 10.007, 20.134], [9.703, 5.198, 19.752], [1.223, 2.28, 17.73], [6.768, 0.27, 24.682], [4.973, 3.104, 15.123], [6.891, 5.771, 18.446], [8.698, 6.047, 23.042], [1.023, 8.159, 20.381], [10.197, 2.836, 13.568], [9.962, 4.006, 22.301], [3.802, 10.334, 20.748], [8.071, 4.189, 19.255], [8.192, 8.443, 19.033], [4.631, 3.95, 17.036], [7.843, 0.929, 19.177], [5.413, 5.996, 20.213], [0.185, 2.367, 21.315], [5.296, 5.847, 23.552], [9.072, 7.551, 20.828], [5.63, 2.242, 21.748], [0.962, 9.878, 17.64], [3.609, 9.438, 23.51], [4.718, 8.977, 19.755], [10.345, 5.959, 21.676], [7.635, 7.625, 22.336], [3.094, 9.088, 18.551], [6.167, 1.679, 19.836], [3.933, 1.339, 18.051], [6.68, 4.848, 24.526], [9.134, 2.171, 15.865], [0.4, 7.548, 22.806], [5.528, 9.889, 23.492], [1.322, 7.964, 18.535], [6.578, 7.892, 20.352], [7.442, 2.713, 22.593], [6.431, 5.962, 21.925], [2.548, 6.681, 15.898], [8.49, 10.279, 17.605], [2.02, 2.51, 22.427], [1.67, 5.939, 18.319], [2.772, 0.582, 22.255], [6.094, 7.918, 23.662], [10.304, 7.884, 15.144], [9.157, 1.003, 14.075], [3.888, 4.79, 19.514], [6.414, 0.302, 21.875], [4.654, 4.134, 22.529], [9.846, 7.932, 17.957], [3.542, 6.578, 24.054], [2.891, 4.044, 21.4], [7.163, 7.956, 17.16], [9.952, 9.502, 16.293], [8.577, 9.304, 22.954], [9.921, 0.838, 22.397], [7.252, 2.634, 17.82], [8.933, 2.434, 24.632], [5.449, 9.17, 14.81], [1.869, 5.673, 22.02], [4.489, 1.324, 23.079], [0.559, 4.233, 18.243], [6.293, 4.074, 20.205], [8.21, 0.963, 23.513], [4.044, 7.409, 21.137], [10.243, 9.304, 21.69], [8.334, 4.09, 23.727], [0.352, 0.442, 15.204], [1.288, 0.792, 20.451], [9.078, 2.455, 19.866], [2.492, 7.706, 22.81], [1.487, 9.637, 22.558], [2.202, 0.624, 18.665], [4.869, 2.896, 18.796], [9.066, 4.238, 17.443], [4.838, 7.114, 18.428], [7.148, 3.879, 15.428], [7.514, 1.817, 13.309], [9.391, 5.707, 13.816], [1.307, 3.628, 20.077], [0.747, 6.059, 15.056], [6.534, 9.999, 16.441], [3.907, 2.46, 20.56], [7.976, 4.043, 13.142], [1.311, 6.754, 13.028], [5.68, 4.299, 13.47], [2.503, 9.014, 14.099], [3.521, 5.635, 17.33], [5.858, 0.428, 13.519], [4.016, 7.636, 14.69], [5.245, 6.375, 16.101], [9.756, 7.482, 13.155], [1.176, 2.408, 15.654], [8.239, 9.998, 15.046]]}, "structure_after_r2SCAN": {"cell_angstrom": [10.5, 10.5, 30.0], "elements": "Si O O Si Si Si Si O O Si Si O Si O O O O O O Si O O Si O O O O Si O Si O Si O O O O O O Si O O O Si O Si O Si Si O Si O Si Si O O Si O O O O O O O Si O Si O O O O O O O O O O Hf O O O O O O Hf Hf O Hf Hf Hf Hf O Hf O O Hf Hf Hf O O O O O O Hf Hf O O O O O O O Hf O O Hf O O O O O Hf O Hf O O O O O O O Hf O Hf O Hf Hf O O O Hf O Hf Hf O O O O O O Sc Lu O Lu O O O Sc Lu Lu O Sc Sc O", "tags": "11100111110010101000110110011010100010101011100001110010100110110111010111121121121111111211121121112122112111212211122121112212122112112111221111111111111111111111", "positions_angstrom": [[2.424, 10.025, 12.875], [4.582, 4.564, 10.818], [3.767, 5.976, 12.896], [3.596, 3.694, 6.708], [5.059, 10.08, 8.528], [8.058, 3.158, 16.455], [6.029, 6.695, 17.293], [1.447, 9.739, 11.587], [3.359, 7.808, 11.334], [2.502, 6.578, 11.972], [6.963, 6.134, 8.295], [6.933, 4.547, 8.586], [0.112, 0.156, 11.259], [4.485, 0.013, 5.318], [4.588, 2.12, 13.063], [4.47, 0.942, 7.832], [3.006, 2.872, 15.152], [0.477, 1.61, 7.975], [4.698, 9.013, 7.38], [1.615, 8.083, 7.167], [6.202, 9.793, 18.658], [10.276, 5.908, 9.416], [4.222, 6.594, 6.661], [0.455, 1.752, 11.249], [7.803, 3.712, 10.994], [10.227, 4.294, 7.317], [6.672, 10.283, 8.694], [4.417, 8.985, 11.187], [2.129, 3.482, 12.511], [5.058, 1.201, 6.314], [9.618, 10.287, 12.462], [3.952, 9.093, 5.916], [10.024, 10.371, 9.794], [4.401, 7.62, 5.38], [2.312, 8.982, 5.958], [0.42, 6.954, 7.094], [5.979, 8.706, 11.482], [8.428, 6.353, 7.593], [4.375, 3.268, 9.798], [5.656, 6.439, 7.403], [0.8, 4.353, 16.138], [4.059, 3.789, 8.256], [3.176, 2.235, 12.312], [3.41, 2.248, 10.671], [7.233, 3.261, 9.572], [4.502, 2.638, 5.864], [7.608, 0.792, 7.796], [0.862, 3.185, 7.792], [8.03, 2.126, 8.667], [6.993, 7.433, 11.15], [4.029, 10.072, 12.319], [0.799, 4.937, 10.182], [9.959, 5.845, 7.833], [2.048, 3.235, 6.692], [2.246, 1.111, 13.093], [10.395, 0.1, 8.229], [6.855, 7.107, 9.584], [1.39, 3.783, 9.219], [3.802, 5.15, 6.06], [4.215, 9.716, 9.804], [5.698, 1.299, 15.412], [8.996, 0.065, 7.366], [10.486, 4.322, 11.428], [5.085, 5.186, 12.218], [0.916, 9.347, 7.968], [0.573, 3.04, 12.217], [5.79, 2.511, 9.773], [6.305, 6.22, 11.992], [6.688, 1.162, 6.479], [2.084, 5.766, 10.669], [2.917, 7.122, 7.576], [8.436, 7.724, 11.692], [8.735, 9.933, 20.075], [9.56, 5.137, 19.689], [1.181, 2.248, 17.694], [6.584, 0.2, 24.61], [4.956, 3.104, 15.069], [6.786, 5.712, 18.381], [8.514, 5.976, 22.97], [0.889, 8.091, 20.328], [10.216, 2.812, 13.562], [9.778, 3.936, 22.229], [3.59, 10.293, 20.614], [7.943, 4.11, 19.203], [8.076, 8.363, 18.964], [4.583, 3.906, 16.988], [7.691, 0.848, 19.108], [5.272, 5.925, 20.116], [0.004, 2.291, 21.249], [5.112, 5.776, 23.48], [8.914, 7.481, 20.764], [5.448, 2.187, 21.682], [0.856, 9.843, 17.63], [3.424, 9.368, 23.438], [4.59, 8.916, 19.693], [10.167, 5.885, 21.622], [7.451, 7.554, 22.264], [2.989, 8.999, 18.463], [6.031, 1.63, 19.777], [3.832, 1.268, 17.964], [6.496, 4.778, 24.454], [9.067, 2.11, 15.834], [0.216, 7.477, 22.734], [5.344, 9.819, 23.42], [1.205, 7.903, 18.492], [6.429, 7.833, 20.274], [7.258, 2.643, 22.52], [6.236, 5.904, 21.849], [2.484, 6.617, 15.816], [8.388, 10.2, 17.547], [1.836, 2.439, 22.355], [1.56, 5.89, 18.239], [2.588, 0.511, 22.182], [5.91, 7.847, 23.59], [10.266, 7.853, 15.117], [9.143, 0.978, 14.049], [3.739, 4.732, 19.424], [6.23, 0.232, 21.803], [4.47, 4.063, 22.457], [9.746, 7.885, 17.903], [3.358, 6.508, 23.982], [2.709, 3.973, 21.338], [7.055, 7.897, 17.086], [9.89, 9.465, 16.258], [8.393, 9.234, 22.881], [9.737, 0.768, 22.325], [7.154, 2.568, 17.748], [8.749, 2.363, 24.559], [5.406, 9.138, 14.727], [1.685, 5.602, 21.948], [4.304, 1.254, 23.006], [0.453, 4.179, 18.191], [6.149, 4.017, 20.131], [8.026, 0.892, 23.441], [3.891, 7.365, 21.045], [10.061, 9.234, 21.636], [8.15, 4.019, 23.655], [0.316, 0.404, 15.184], [1.124, 0.744, 20.394], [8.917, 2.374, 19.82], [2.308, 7.635, 22.738], [1.303, 9.566, 22.486], [2.13, 0.547, 18.659], [4.738, 2.826, 18.73], [8.977, 4.175, 17.403], [4.728, 7.047, 18.317], [7.115, 3.854, 15.376], [7.516, 1.818, 13.264], [9.369, 5.688, 13.779], [1.138, 3.572, 20.031], [0.681, 6.001, 15.013], [6.461, 9.957, 16.373], [3.74, 2.401, 20.474], [7.954, 4.021, 13.136], [1.26, 6.766, 12.963], [5.669, 4.314, 13.416], [2.462, 9.001, 14.056], [3.422, 5.563, 17.26], [5.865, 0.416, 13.469], [3.965, 7.602, 14.634], [5.176, 6.296, 15.997], [9.723, 7.474, 13.141], [1.174, 2.374, 15.624], [8.185, 9.974, 14.967]]}, "run_times": ["melt and quench of 2 cells with the learned potential PET-MAD, 64 runs (164 atoms): 2,068 to 5,318 s each on 4 vCPUs (AMD EPYC, Intel Xeon).", "r²SCAN relaxation, 128 runs (164 atoms): 130 to 958 s each on 16 vCPUs (AMD EPYC, Intel Xeon).", "HSE06 single point, 4 runs (164 atoms): 495 to 709 s each on 16 vCPUs (AMD EPYC)."]}